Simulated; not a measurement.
{"defect": "O in place of N", "place": "4.2 Å inside the electrode from interface 1", "stack": "monoclinic HfO₂(010) between TiN(001) electrodes with 3.7 more O per nm²", "series": ["O in place of N, in a stack of monoclinic HfO₂(010) between TiN(001) electrodes with 3.7 more O per nm², by its depth"], "model": "The clean cell has 296 atoms and an area of 107 Å², with sides of 10.6 and 10.7 Å. It repeats the electrode and the oxide with no vacuum, so it's a shorted capacitor with two interfaces, whose outer planes of metal are 21.8 Å apart. The electrode is 5 atomic planes of rock-salt TiN(001). It's strained by +2.5% and −3.0% in the plane, to fit the oxide, which has r²SCAN's lattice. The oxide has 4 O atoms beyond its formula for each interface. From interface 1 to 2, its planes of 8 cations have 12, 16, 16, 16, 16, 16, 16 and 12 O atoms before, between and after them. The learned potential PET-MAD annealed its faces from 2200 K, with springs that kept the electrode whole and the layers from mixing. r²SCAN took the lowest of 3 such stacks, tried 14 local disturbances on it (none of the last round lowered it by over 0.06 eV), and relaxed its atoms and period. It is one model, and a real interface has many structures. ", "method": "Plane-wave PAW DFT, with waves that fade out about a cutoff of 510 eV and end at 561, a shifted 2×2×1 k-mesh and 0.2 eV of Gaussian smearing, extrapolated to none. The meta-GGA r²SCAN relaxed all the atoms. The screened hybrid HSE06, the meta-GGA LAK and the GGA PBEsol are single points on its structures. Each functional's last run had a search for lower electronic states, and a free spin unless a note says otherwise. A hybrid gives the oxide the widest gap of these, and is the least suited to the metal. The learned potential PET-MAD relaxed 11 starts at this site. r²SCAN relaxed 1 of the resulting forms. Before r²SCAN's lowest form was chosen, another learned potential relaxed 64 distortions of the best so far, which gave no new form to try. The lattice is the clean stack's. Every formation energy includes r²SCAN's step to a 4×4×1 mesh, which is +0.05 eV. The oxide's band edges are its bulk's in the same functional, lined up by the potential at its inner atoms. The cell is neutral, so any charge on the defect comes from the electrodes, whose Fermi level sets it. Every value is for this cell's 9.4 × 10¹³ defects per cm², with no correction to a lone defect. Inside the oxide that density favours smaller charges, lowers a positive defect's levels and raises a negative one's. No value has vibrations or temperature.", "known_errors": "Against 10 measured barriers for electrons, in stacks with stoichiometric interfaces, HSE06 was 1.34 eV off on average (42% of their size), mostly too low. That failed our check, as it did no better between like cases than predicting no change. Against 8 measured barriers for electrons, in stacks with oxidised interfaces, HSE06 was 0.80 eV off on average (25% of their size), mostly too low. That failed our check, as it did no better between like cases than predicting no change. A defect's shift of the barrier had the measured sign in 9 of 9 cases in HSE06, as a median over sites, though 7 of those medians were under 0.1 eV. No formation energy or size of a shift was checked. Where this model's barriers differ from a real gate's, a defect inside the oxide can take another charge there, and its energy differs by about its charge times that. In r²SCAN, doubling the cell's area (at one k-point) lowered the formation energies of charged defects inside the oxide by 0.07 to 0.21 eV in HfO₂ (four cases, averaging 3.5% of their mean size) and by 0.4 to 0.5 eV in SiO₂ (three, 23%). It moved two in amorphous Al₂O₃ by −0.1 and +0.7 eV, the second of which had rebuilt the small cell's glass, and two at an interface by up to 0.06 eV. A harder search, from other random starts, agreed within 0.02 eV in 22 of 23 sampled cases, and lowered one O vacancy in a glass by 1.4 eV (23%). Both used only PET-MAD. Further starts from another learned potential lowered 5 of 50 cases by over 0.1 eV, by a median of 0.4 eV (19%) and up to 4.8, and the method says whether this case had those. No search annealed, so a lower form can still be missed, above all in a glass.", "conventions": "A formation energy exchanges atoms with O₂ molecules and N₂ molecules. Edges and peaks count from the Fermi level, and the near atoms' places from the defect, with z rising through the oxide from interface 1 to 2. The barrier runs from the Fermi level to the oxide's conduction edge. The bands' shift fades towards a far electrode because the two are shorted. The barrier's shift follows that of the bands back to the nearer interface, and a positive one raises the electrode's effective work function.", "the_site_in_the_clean_stack_in_r²SCAN": [{"atom": "N60", "bonds_angstrom": ["Ti 2.09", "Ti 2.09", "Ti 2.10", "Ti 2.10", "Ti 2.11", "Ti 2.13"], "bader_charge": -1.85}], "formation_energy_eV": {"HSE06": -1.35, "LAK": -1.65, "r²SCAN": -1.64, "PBEsol": -1.56}, "electron_barrier_of_the_clean_interface_eV": {"HSE06": 1.96, "LAK": 1.81, "r²SCAN": 1.71, "PBEsol": 1.47}, "shift_of_that_barrier_eV": {"HSE06": 0.05, "LAK": 0.04, "r²SCAN": 0.03, "PBEsol": 0.03}, "agreement_of_the_functionals": {"formation_energy": "the same sign in all, with a spread of 0.30 eV, or 19% of its mean size", "shift_of_the_barrier": "the same sign in all, with a spread of 0.02 eV"}, "relaxed_structure": {"r²SCAN": {"bonds_angstrom": {"O297": {"Ti45": 2.17, "Ti93": 2.18, "Ti65": 2.18, "Ti71": 2.18, "Ti64": 2.2, "Ti72": 2.22}}, "largest_move_of_a_host_atom_angstrom": {"within 5 Å": 0.09, "beyond": 0.01}, "near_atoms_angstrom": {"O297": [0.0, 0.0, 0.0], "Ti45": [0.0, 0.0, -2.17], "Ti93": [0.01, -0.02, 2.18], "Ti65": [-2.13, 0.44, -0.05], "Ti71": [2.13, -0.45, -0.03], "Ti64": [0.31, 2.18, 0.03], "Ti72": [-0.31, -2.2, 0.01], "N59": [2.36, 1.66, 0.0], "N61": [-2.36, -1.67, -0.01], "N81": [-2.05, 0.42, 2.11], "N32": [0.31, 2.09, -2.12], "N89": [2.06, -0.43, 2.15], "N80": [0.31, 2.07, 2.15], "N41": [2.05, -0.43, -2.16], "N33": [-2.05, 0.42, -2.16], "N42": [-0.31, -2.1, -2.15], "N90": [-0.31, -2.1, 2.14]}}}, "electrons": {"HSE06": {"oxide_edges_nearest_the_defect_in_the_clean_stack_eV": {"valence": -3.72, "conduction": 1.96}, "bader_charges": {"O297": -1.5, "Ti45": 1.92, "Ti93": 1.93, "Ti65": 1.81, "Ti71": 1.81, "Ti64": 1.81, "Ti72": 1.81}, "their_changes_from_the_clean_stack": {"Ti45": 0.01, "Ti93": 0.01, "Ti65": -0.01, "Ti71": -0.01, "Ti64": -0.02, "Ti72": -0.02}, "spin_on_the_near_atoms_muB": 0.0, "shift_of_the_oxide's_bands_eV_by_distance_from_that_interface": {"4 Å": 0.05, "8 Å": 0.05, "11 Å": 0.04, "14 Å": 0.04, "17 Å": 0.04}}, "LAK": {"oxide_edges_nearest_the_defect_in_the_clean_stack_eV": {"valence": -2.99, "conduction": 1.81}, "bader_charges": {"O297": -1.49, "Ti45": 1.93, "Ti93": 1.94, "Ti65": 1.84, "Ti71": 1.84, "Ti64": 1.84, "Ti72": 1.84}, "their_changes_from_the_clean_stack": {"Ti45": 0.0, "Ti93": 0.0, "Ti65": -0.01, "Ti71": -0.02, "Ti64": -0.02, "Ti72": -0.02}, "spin_on_the_near_atoms_muB": 0.0, "shift_of_the_oxide's_bands_eV_by_distance_from_that_interface": {"4 Å": 0.03, "8 Å": 0.03, "11 Å": 0.02, "14 Å": 0.02, "17 Å": 0.02}}, "r²SCAN": {"oxide_edges_nearest_the_defect_in_the_clean_stack_eV": {"valence": -2.87, "conduction": 1.71}, "bader_charges": {"O297": -1.47, "Ti45": 1.87, "Ti93": 1.88, "Ti65": 1.78, "Ti71": 1.78, "Ti64": 1.78, "Ti72": 1.77}, "their_changes_from_the_clean_stack": {"Ti45": 0.01, "Ti93": 0.01, "Ti65": -0.01, "Ti71": -0.01, "Ti64": -0.01, "Ti72": -0.02}, "spin_on_the_near_atoms_muB": 0.0, "shift_of_the_oxide's_bands_eV_by_distance_from_that_interface": {"4 Å": 0.03, "8 Å": 0.03, "11 Å": 0.02, "14 Å": 0.02, "17 Å": 0.02}}, "PBEsol": {"oxide_edges_nearest_the_defect_in_the_clean_stack_eV": {"valence": -2.5, "conduction": 1.47}, "bader_charges": {"O297": -1.41, "Ti45": 1.77, "Ti93": 1.78, "Ti65": 1.69, "Ti71": 1.69, "Ti64": 1.68, "Ti72": 1.68}, "their_changes_from_the_clean_stack": {"Ti45": 0.01, "Ti93": 0.01, "Ti65": -0.01, "Ti71": -0.01, "Ti64": -0.01, "Ti72": -0.01}, "spin_on_the_near_atoms_muB": 0.0, "shift_of_the_oxide's_bands_eV_by_distance_from_that_interface": {"4 Å": 0.03, "8 Å": 0.03, "11 Å": 0.02, "14 Å": 0.02, "17 Å": 0.02}}}, "run_times": ["search of the defect's forms with the learned potential PET-MAD (296 atoms): 134 s on 16 vCPUs (AMD EPYC).", "relaxation with r²SCAN, 2 runs (296 atoms): 136 to 232 s each on 16 vCPUs (AMD EPYC).", "single point with r²SCAN, 4 runs (296 atoms): 256 to 845 s each on 32 vCPUs (AMD EPYC).", "relaxations with a learned potential, and not DFT (296 atoms): 11 s on one shared H100.", "single point with HSE06, 2 runs (296 atoms): 221 to 417 s each on one H100.", "single point with LAK, 2 runs (296 atoms): 731 to 881 s each on 32 vCPUs (AMD EPYC).", "single point with PBEsol, 2 runs (296 atoms): 474 to 620 s each on 32 vCPUs (AMD EPYC)."]}